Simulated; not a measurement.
{"formula": "Zn4Si2O7(OH)2·H2O", "space_group": "Imm2", "property": "the elastic constants, and the bulk, shear and Young's moduli", "method": {"name": "small strains, starting from the crystal as relaxed in r²SCAN+D4", "program": "our DFT code", "run_in": "r²SCAN+D4", "as_run": ["Our DFT code strained the relaxed crystal, in r²SCAN+D4."], "in_general": "The cell is strained slightly along each independent direction, its atoms are relaxed, and the elastic constants are read from the stresses, in the ground state's own method and magnetic order. The moduli are Hill's means for a dense polycrystal at 0 K. They say how a perfect crystal gives at first, and nothing of when it yields or breaks. Our DFT code, VASP or ABINIT gives the forces and stresses, and our own scripts fit the constants to them. Outside our DFT code they also relax the atoms, and they correct VASP's stress for its cutoff."}, "notes": ["Our DFT code strained the relaxed crystal, in r²SCAN+D4."], "caution": "Some of these results are doubtful; see the notes after them.", "structure": {"cell": {"a": 8.393, "b": 10.701, "c": 5.067}, "sites": [["Zn", "8e", 0.2036, 0.1616, 0], ["H", "4c", 0.3794, 0, 0.1758], ["H", "4c", 0.4108, 0, 0.649], ["Si", "4d", 0, 0.1463, 0.5071], ["O", "2a", 0, 0, 0.5967], ["O", "2b", 0, 0.5, 0.0272], ["O", "4c", 0.3063, 0, 0.0282], ["O", "4d", 0, 0.1639, 0.1899], ["O", "8e", 0.1605, 0.2059, 0.6339]], "relaxed_in": "r²SCAN+D4", "starting_structure": "a measured one from the Crystallography Open Database"}, "values": {"bulk_modulus_in_GPa": null, "shear_modulus_in_GPa": null, "Young's_modulus_in_GPa": null}, "notes_on_the_results": {"notes": ["Stiffness: a strain of about 1% moves atoms by up to 0.29 Å, too far for the stresses to be taken as linear in it, so there are no reliable elastic constants. The crystal is very soft along that motion, or unstable. Atoms of the site H1 move furthest, one of them roughly along [10−2], under the strain ε₂ = −1%, ε₅ = +1.5% (x along a and y in the plane of a and b).", "A linear fit to the stresses all the same gives, in GPa, C₁₁ = 117, C₁₂ = 85.0, C₁₃ = 57.6, C₂₂ = 149, C₂₃ = 58.2, C₃₃ = 119, C₄₄ = 16.0, C₅₅ = 24.3, C₆₆ = 20.9 (atoms relaxed under strains of about 1%, x along a and y in the plane of a and b). Hill's mean of those gives a bulk modulus of 86.2 GPa and a shear modulus of 23.6 GPa. These numbers may be far off, and don't count as results."]}, "run_times": {"this_calculation": ["Our DFT code, r²SCAN+D4 relaxation in a fixed cell for the elastic constants, 7 runs (20 atoms, 96 k-points): from 25 s (1 step) to 2.4 min (8 steps) on 16 vCPUs, summing to 7.9 min."]}}